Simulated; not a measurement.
{"step": "AlI* → Al* + I*", "covered_by": "O*, 6 in the cell, or 6.6 a nm²", "face": "CoAl(110)", "about": "Part of a network of reactions for the thermal atomic layer deposition of CoAl on itself. The slab was cut from the crystal at rev-vdW-DF2's lattice (a = 2.839 Å), and is 6.2 Å thick, with its lowest 50% of atoms held and Al and Co outermost. It's the face that NiAl and RhAl have lowest in rev-vdW-DF2, and its surface energy is 5% above that of CoAl's own lowest, (210), at the middle of the film's range of chemical potentials. In rev-vdW-DF2's tests of this slab with Cl, CO and an adatom, a finer k-mesh than the energies' moved an energy of adsorption by up to 0.02 eV (0.8%), a wider cell (where the site was the same) by 0.006 eV (0.3%), and more held layers by 0.04 eV (1.9%), where the percentages are of those energies' mean size. The clean slab has no moment in rev-vdW-DF2, but r²SCAN+rVV10 has a magnetic state that is 41 meV an atom lower, which isn't used.", "method": "Plane-wave PAW DFT in our DFT code. rev-vdW-DF2 made the structures and vibrations, from starts that learned potentials proposed, and r²SCAN+rVV10, optB88-vdW and RPBE are single points on those structures. optB88-vdW is close kin to rev-vdW-DF2, so their agreement shows little. RPBE has no dispersion, so it binds large fragments too weakly, to the slab and to each other. A star marks what is adsorbed. Energies are electronic, with no zero-point energy unless they say so. PET-MAD ran with D3 dispersion. The slab is Al32Co32, with its lowest 32 atoms held, in a cell of 0.91 nm² by 22.5 Å, with a dipole correction. Its k-mesh is 2×2 shifted for structures and 3×3 shifted for energies, which are extrapolated from a Gaussian smearing of 0.2 eV. Each energy had a search for lower electronic states. rev-vdW-DF2's also tested for a magnet, and the other methods have spin only where it found one. In a bond or a structure the slab's atoms are marked (s) and the layer's (l), and z is from the slab's highest atom under the layer alone. Atoms count as bonded within 1.22 times the sum of their covalent radii plus 0.1 Å, and hollows of different stacking aren't told apart. Wavenumbers are with the slab held still, so by the reduced mass the stretch of a bond to one of its atoms is too low, by up to about half where that atom is much the lighter. The layer is held still too, so the stretch of a heavy atom's bond to one of its light atoms can be several times too low. The layer's copies are spectators, and whatever the equation names is added to them. Every structure has that same count, which stay whole on the slab but are arranged anew, and its energy is taken against the layer alone, as its own search arranged it, which needn't be the lowest way. What is added can squeeze the spectators into the rest of a small cell, which can cost more than on a wide face at this coverage. Only a metal atom that is added, bare or in a complex, may bond to spectators, and not if one of its ligands is their like. Any other bond to one counts as another species, and so as another step. Whether such a layer would form, or last at a process's temperature, isn't tested here. Each reactant and product is at its lowest found, in a cell of its own with the whole layer.", "the_layer_alone_in_rev-vdW-DF2": {"copies_by_their_bonds": {"O to 2 Al and 1 Co": 6}}, "search": "The learned potential PET-MAD began 18 scans and 40 guesses with the bonds half made, tried tops in 112 further arrangements of the spectators, and refined the lowest. DFT tried 2 of its lowest paths, and a lower one may exist. Moves between sites, of the spectators too, are taken to be faster than the step.", "known_errors": ["Against 15 barriers of small molecules on Ru, Rh, Ir and NiAl, derived from measurements (three are those of functionals that match molecular beams, one of them RPBE), the mean absolute error was 0.41 eV (46% of the mean size) in rev-vdW-DF2, 0.50 (55%) in r²SCAN+rVV10, 0.35 (39%) in optB88-vdW and 0.16 (18%) in RPBE. On average rev-vdW-DF2 put the 7 from the gas 0.56 eV (77%) too low, the 5 splittings on the surface 0.29 eV (31%) too low and the 3 recombinations 0.28 eV (22%) too high. In rev-vdW-DF2, 29 differences between them of over 0.2 eV (0.87 on average) were 58% off, and 86% had the right sign. So rev-vdW-DF2 missed our pass mark (0.2 eV and 25%, with differences under 50% off and 85% right in sign). RPBE met it. Trends between faces are barely tested. No measured case had a halogen, a precursor or a large ligand, or was on Mo or a silicide.", "In all 26 whole reactions that were checked against tabulated enthalpies (of metal halides, carbonyls and RuO₄), all four methods put the way from the gaseous precursor to the film too far uphill, by a mean 1.6 to 1.9 eV a molecule (47% to 57% of the mean size). Their spread doesn't show this error, and how it's shared among the steps is unknown.", "That check is of clean faces. Among spectators only two values were checked, water's binding among O on Ru and CO's barrier to burning among O on Rh (with 0.44 of a layer, against the measured 0.5), and the mean absolute error was 0.18 eV (20% of the mean size) in rev-vdW-DF2, 0.33 (37%) in r²SCAN+rVV10, 0.18 (21%) in optB88-vdW and 0.27 (30%) in RPBE. These are too few for a pass.", "A lower arrangement may exist. A fragment that is no step's reactant has seldom had such a start.", "Of 161 random states and tops on covered faces, a search twice as long from another seed found one lower by over 0.1 eV for 29 (18%), by 1.12 eV at most, and only a higher one for 25. It found one for 1 of the 2 that had none.", "In 14 random cases with no spin in the narrower cells, VASP's r²SCAN+rVV10 gave the saddles' heights over their two ends within 0.008 eV of this program's on average (1.0% of their mean size), and 0.04 eV at worst."], "outcome": "The top is a saddle that was converged on DFT's forces, with a negative curvature along its mode. DFT relaxations from its two sides gave the structures before and after it. Those could stop at 0.05 eV/Å, so either may be a shelf and no true minimum.", "top_above_the_reactants_eV": {"covered": {"rev-vdW-DF2": 0.78, "r²SCAN+rVV10": 0.89, "optB88-vdW": 0.83, "RPBE": 0.98, "range": "0.20 eV, 23% of their mean size (0.11 eV without RPBE)"}, "clean": {"rev-vdW-DF2": 0.39, "r²SCAN+rVV10": 0.5, "optB88-vdW": 0.44, "RPBE": 0.79}}, "top_above_the_free_molecule_eV": {"covered": {"rev-vdW-DF2": -2.98, "r²SCAN+rVV10": -3.43, "optB88-vdW": -2.86, "RPBE": -2.24, "range": "1.19 eV, 41% of their mean size (0.57 eV without RPBE)", "signs": "agree"}, "clean": {"rev-vdW-DF2": -2.69, "r²SCAN+rVV10": -3.11, "optB88-vdW": -2.57, "RPBE": -1.87}}, "top_above_the_products_eV": {"covered": {"rev-vdW-DF2": 0.46, "r²SCAN+rVV10": 0.51, "optB88-vdW": 0.42, "RPBE": 0.31, "range": "0.20 eV, 47% of their mean size (0.09 eV without RPBE)"}, "clean": {"rev-vdW-DF2": 0.54, "r²SCAN+rVV10": 0.67, "optB88-vdW": 0.5, "RPBE": 0.53}}, "reaction_energy_eV": {"covered": {"rev-vdW-DF2": 0.31, "r²SCAN+rVV10": 0.37, "optB88-vdW": 0.4, "RPBE": 0.66, "range": "0.35 eV, 80% of their mean size (0.09 eV without RPBE)", "signs": "agree"}, "clean": {"rev-vdW-DF2": -0.15, "r²SCAN+rVV10": -0.18, "optB88-vdW": -0.06, "RPBE": 0.27}}, "rise_of_the_top_from_the_clean_face_eV": {"rev-vdW-DF2": -0.29, "r²SCAN+rVV10": -0.32, "optB88-vdW": -0.29, "RPBE": -0.36, "range": "0.07 eV, 22% of their mean size (0.03 eV without RPBE)", "signs": "agree"}, "rates": {"about": "By transition-state theory, at kT/h over the highest in free energy of the top and the two sides, with no tunnelling, diffusion or count of equivalent paths. Where two fragments meet, a constant is per site, and is to be multiplied by both coverages. The adsorbate's atoms vibrate harmonically on a rigid slab, with imaginary modes and those under 50 cm⁻¹ raised to that, which understates the entropy of what is loosely bound. They leave out the layer's own vibrations and the entropy of its arrangements.", "°C": [200, 300, 400], "forward": {"rev-vdW-DF2_zero_point_change_to_the_top_eV": -0.01, "rev-vdW-DF2_prefactor_over_the_top_at_300_°C_per_s": "1.9e+12", "log10_rate_constant_per_s": {"rev-vdW-DF2": [4.1, 5.5, 6.6], "r²SCAN+rVV10": [2.9, 4.6, 5.7], "optB88-vdW": [3.5, 5.1, 6.2], "RPBE": [2.0, 3.8, 5.1], "range": [2.1, 1.7, 1.5], "range_without_RPBE": [1.2, 0.9, 0.9]}}, "backward": {"rev-vdW-DF2_zero_point_change_to_the_top_eV": 0.01, "rev-vdW-DF2_prefactor_over_the_top_at_300_°C_per_s": "1.5e+12", "log10_rate_constant_per_s": {"rev-vdW-DF2": [7.2, 8.0, 8.6], "r²SCAN+rVV10": [6.6, 7.6, 8.3], "optB88-vdW": [7.6, 8.4, 8.9], "RPBE": [8.8, 9.4, 9.8], "range": [2.2, 1.8, 1.5], "range_without_RPBE": [1.0, 0.8, 0.6]}}, "from_the_gas": {"about": "Of an ideal gas that is trapped at every collision, and then either leaves or takes this step, on 15 sites a nm². It assumes a free way to where the path begins, which may be a ready hole in the layer, so the real chance may be orders of magnitude lower.", "collisions_per_site_and_s_at_10_Pa": [6500.0, 5900.0, 5500.0], "log10_chance_per_collision_if_the_way_in_is_free": {"rev-vdW-DF2": [0.0, 0.0, 0.0], "r²SCAN+rVV10": [0.0, 0.0, 0.0], "optB88-vdW": [0.0, 0.0, 0.0], "RPBE": [0.0, 0.0, 0.0], "range": [0.0, 0.0, 0.0], "range_without_RPBE": [0.0, 0.0, 0.0]}}}, "in_rev-vdW-DF2": {"apart": {"AlI*": "Al to 2 Al and 2 Co; Al to a spectator's O (×2)", "Al*": "Al to 2 Al and 2 Co; Al to a spectator's O (×2)", "I*": "I to 2 Al and 2 Co"}, "along_the_path": {"before": {"eV_against_the_top_on_the_structures_mesh": -0.79, "parting_Al1–I2_Å": 2.46, "bonded": "Al to 2 Al and 2 Co; Al to a spectator's O (×2)"}, "top": {"eV_against_the_top_on_the_structures_mesh": 0.0, "parting_Al1–I2_Å": 2.93, "bonded": "Al to 2 Al and 2 Co; I to 1 Al and 1 Co; Al to a spectator's O (×2)"}, "after": {"eV_against_the_top_on_the_structures_mesh": -0.62, "parting_Al1–I2_Å": 3.92, "bonded": "Al to 2 Al and 2 Co; I to 2 Al and 2 Co; Al to a spectator's O (×2)"}}, "at_the_top": {"bonds_to_the_slab_Å": {"Al1–Co(s)": [2.41, 2.41], "Al1–Al(s)": [2.68, 2.69], "I2–Al(s)": [2.97], "I2–Co(s)": [3.07]}, "own_bonds_Å": {"Al1–I2": 2.93}, "bader_charge_e": 1.39, "bader_charges_e": {"Al1": 1.89, "I2": -0.49}, "work_function_eV": {"the_layer_alone": 5.72, "with_it": 4.88}, "moment_of_the_cell_μB": {"the_layer_alone": 0.0, "with_it": 0.47}, "wavenumbers_cm-1": "59i 31 92 274 343 389", "sum_of_the_atoms_moments_without_their_signs_μB": {"about": "Some moments are opposed, so a change in the cell's moment may be one of their order.", "the_layer_alone": 4.4, "with_it": 3.5}, "to_the_nearest_spectators_Å": ["Al1–O(l) 1.82", "Al1–O(l) 1.86", "I2–O(l) 3.79"], "structure_Å": "Al1 0.00 0.00 1.31; I2 2.60 -0.94 2.27; Al(s) 1.57 -1.19 -0.51; Al(s) -1.80 1.23 -0.27; Co(s) -0.80 -1.22 -0.60; Co(s) 0.82 1.11 -0.66; Co(s) 3.93 -1.15 -0.48; O(l) -0.30 1.76 0.93; O(l) -1.80 -0.32 0.95; O(l) 4.41 1.98 0.68"}}, "notes": ["On the clean face, the Al–I distance is already 3.28 Å in the minimum before the saddle, which is past what counts as a bond. "], "doubts": ["The barrier to getting through the layer from the gas has no estimate here, and may be what limits this step.", "Some of these results are doubtful; see the notes after them."], "notes_on_the_results": {"doubts": ["AlI* has a moment, but r²SCAN+rVV10 would make the whole slab a magnet. So that method ran without spin, and its energy includes rev-vdW-DF2's change with spin, of -0.02 eV.", "Al* has a moment, but r²SCAN+rVV10 would make the whole slab a magnet. So that method ran without spin, and its energy includes rev-vdW-DF2's change with spin, of -0.03 eV.", "I* has a moment, but r²SCAN+rVV10 would make the whole slab a magnet. So that method ran without spin, and its energy includes rev-vdW-DF2's change with spin, of -0.03 eV.", "The top has a moment, but r²SCAN+rVV10 would make the whole slab a magnet. So that method ran without spin, and its energy includes rev-vdW-DF2's change with spin, of -0.02 eV.", "The layer alone has a moment, but r²SCAN+rVV10 would make the whole slab a magnet. So that method ran without spin, and its energy includes rev-vdW-DF2's change with spin, of -0.03 eV."]}, "run_times": ["a search for a fragment's layers with the learned potential PET-MAD (80 atoms): 2,320 s on 16 vCPUs (AMD EPYC).", "anneals by molecular dynamics, and relaxations with a learned potential, and not DFT (70 atoms): 84 s on one shared H100.", "relaxations with a learned potential, and not DFT (70 atoms): 1 s on one shared H100.", "rev-vdW-DF2 relaxation of a slab in our DFT code, 5 runs (70 atoms): 33 to 75 s each on 16 vCPUs (AMD EPYC).", "rev-vdW-DF2 single point on a slab in our DFT code, with a search for lower electronic states, 5 runs (70 to 72 atoms): 15 to 2,750 s each on 16 vCPUs (AMD EPYC, Intel Xeon).", "a search for a fragment's poses with the learned potential PET-MAD (66 atoms): 106 s on 16 vCPUs (AMD EPYC).", "a search for a step's saddles with the learned potential PET-MAD, 2 runs (66 to 72 atoms): 423 to 698 s each on 16 vCPUs (AMD EPYC).", "a search for a fragment's poses among spectators with the learned potential PET-MAD (72 atoms): 144 s on 16 vCPUs (AMD EPYC).", "rev-vdW-DF2 search for a saddle and its ends in our DFT code, with the learned potential PET-MAD choosing the steps (72 atoms): 425 s on 16 vCPUs (AMD EPYC).", "r²SCAN+rVV10 single point on a slab in our DFT code, with a search for lower electronic states, 2 runs (70 to 72 atoms): 64 to 135 s each on 16 vCPUs (AMD EPYC).", "optB88-vdW single point on a slab in our DFT code, with a search for lower electronic states, 2 runs (70 to 72 atoms): 260 to 831 s each on 16 vCPUs (AMD EPYC, Intel Xeon).", "RPBE single point on a slab in our DFT code, with a search for lower electronic states, 2 runs (70 to 72 atoms): 266 to 274 s each on 16 vCPUs (AMD EPYC, Intel Xeon).", "rev-vdW-DF2 force constants of an adsorbate by finite differences in our DFT code (72 atoms): 114 s on 16 vCPUs (Intel Xeon)."]}